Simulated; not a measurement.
{"formula": "BaAuSn2", "space_group": "Cmcm", "property": "Mössbauer parameters", "of": {"nucleus": "197Au"}, "method": {"name": "r²SCAN", "program": "dft", "known_error": "Those of linear gold(I) were 11 to 38% too small, and those of square-planar gold(III) up to 1.9 mm/s off, most of all where the measured one is near zero."}, "notes": ["Spin–orbit coupling is left out, which can move the gradients at and beside Au and Sn. In our tests it moved some heavy elements' by next to nothing, and Bi's in Bi₂Se₃ by over half.", "Where the asymmetry is near 1, the signs and Vzz's axis say little.", "The line was fitted to shifts from −1.47 to +2.45 mm/s, so one outside that range may be further off."], "values": {"sites": {"Au": {"isomer_shift_mm_per_s": null, "quadrupole_splitting_mm_per_s": 0.44, "Vzz_1e21_V_per_m2": 3.67, "asymmetry": 0.96, "Vzz_axis": "along a"}}}, "structure": {"cell": {"a": 4.932, "b": 19.897, "c": 4.797}, "sites": [["Ba", "4c", 0, 0.1085, 0.25], ["Au", "4c", 0, 0.3224, 0.25], ["Sn", "4c", 0, 0.4599, 0.25], ["Sn", "4c", 0, 0.7503, 0.25]], "relaxed_in": "r²SCAN", "starting_structure": "a calculated one from the Alexandria database"}, "ground_state": {"method": "r²SCAN", "program": "dft", "energy_above_hull_meV_per_atom": 0, "magnetic_order": "none"}, "notes_on_the_results": {"notes": ["The parameters are for atoms at rest. Velocities are for the γ ray of 77.3 keV. The splitting has the sign of eQVzz, for the ground level's tabulated quadrupole moment Q of +547 mb (Stone, IAEA, INDC(NDS)-0833, 2021).", "At Au the isomer shift comes out as +3.01 mm/s.", "At Au, a coarser mesh of k-points changes the quadrupole splitting by 0.04 mm/s.", "By Löwdin's projections in the DFT code, Au's d orbitals hold 9.62 electrons, and dxy + dx²−y² − (dxz + dyz)/2 − dz² is +0.01, with z along the axis of Vzz. These counts move charge from anions to cations, so they compare only between sites with like neighbours, and to about 0.03 electron. A positive imbalance makes Vzz more positive, but uneven p orbitals, which aren't counted, often outweigh it.", "The isomer shift is against a source in Pt, from the density at the nucleus by a straight line that is fitted to the measured shifts of 12 sites. It misses those by nearly a fifth of their range, so the shift isn't given as a value."]}, "run_times": {"this_property": ["r²SCAN single point with electric field gradients (8 atoms, 1,728 k-points): 77 s on 4 vCPUs (Intel Xeon).", "r²SCAN single point with electric field gradients on a coarser k-mesh as a check (8 atoms, 800 k-points): 30 s on 4 vCPUs (Intel Xeon).", "r²SCAN single point (8 atoms, 384 k-points): 30 s on 4 vCPUs (AMD EPYC).", "Together these used 9.1 vCPU-minutes."]}}